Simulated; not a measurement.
{"formula": "Sc4FeZn", "space_group": "C2/c", "property": "orbital make-up of the electronic states", "method": {"name": "r²SCAN, with Löwdin's projections of the states", "program": "our DFT code", "known_error": "In our tests on 61 crystals, our DFT code and VASP agreed within 0.05 eV on a centre and 1 point on a share nine times in ten, but another choice of orbitals often changes a share by 10 to 60% of itself, and typically moves a centre by 0.1 eV, or by 0.3 for an early metal's d and 0.7 for a metal's p."}, "notes": ["Our DFT code projects the states on free atoms' orbitals, made orthogonal by Löwdin's method, and our own script averages over energy, so counts and shares are approximate.", "A shell's centre is the mean energy of the middle 80% of its filled states, over all its element's atoms, and its marks are the means around their 10% and 90% points. Its count includes its share of the bonds, so a formally empty shell has one too.", "In our tests against measurement (in arXiv:1505.05245 and arXiv:2007.11150), r²SCAN put the d states of Zn and Cd 1.6 to 3.2 eV too high.", "Energies are from the Fermi level, and states are counted down to −12 eV, or −17 for Sc 3d and Zn 3d. A shell may have gaps between its marks, so its centre is a mean and needn't be a level. Weight in a distant band can pull a mark far out, and the centre too.", "Densities of states are of both spins, and are converged to about 5%, except beside narrow peaks and in dips. Those at the Fermi level are averaged over about 0.1 eV, so beside a steep edge they take in its tail.", "The rest of the states lies in shells that aren't named, such as most elements' outer s, or in no orbital, as between the atoms. Most metals' empty p shells aren't projected on, so their neighbours' counts and shares take in part of that weight.", "The d shell of Sc is wide enough to take in part of the neighbours' states, so its weight in the filled states and at the Fermi level can be too high.", "The remaining notes are on the crystal's structure and ground state.", "r²SCAN puts the magnetic metals Cr, Fe and Co too low in energy beside many of their compounds, so one that has been made can seem unstable, most of all where that element is among its competing phases.", "r²SCAN can give a metal moments that are too large, or that the real one lacks, and can choose the wrong order."], "structure": {"cell": {"a": 7.939, "b": 11.758, "c": 5.532, "beta": 107.2}, "sites": [["Sc", "8f", 0.1039, 0.1752, 0.0463], ["Sc", "8f", 0.2128, 0.4207, 0.39], ["Fe", "4e", 0, 0.0015, 0.25], ["Zn", "4e", 0, 0.6266, 0.25]], "relaxed_in": "r²SCAN", "starting_structure": "a calculated one from the Alexandria database"}, "values": {"filled_shells": {"Sc 3d": {"electrons_per_atom": 1.9, "centre_eV": -1.28, "lower_mark_eV": -3.2, "upper_mark_eV": -0.2}, "Fe 3d": {"electrons_per_atom": 6.9, "centre_eV": -2.09, "lower_mark_eV": -3.0, "upper_mark_eV": -0.7}, "Zn 3d": {"electrons_per_atom": 9.9, "centre_eV": -7.14, "lower_mark_eV": -7.2, "upper_mark_eV": -7.1}}, "states_at_the_fermi_level_per_eV_per_atom": 0.7, "mean_states_per_eV_per_atom_in_ranges_from_the_fermi_level": {"−1.5 to 0 eV": 0.94, "−0.3 to 0 eV": 0.84, "0 to 0.3 eV": 0.7, "0 to 1.5 eV": 1.17}, "shares_at_the_fermi_level_percent": {"Sc 3d": 67, "Fe 3d": 14, "the rest": 19}, "states_at_the_fermi_level_per_eV_per_atom_of_its_element": {"Sc 3d": 0.71, "Fe 3d": 0.57, "Zn 3d": 0.012}}, "ground_state": {"method": "r²SCAN", "program": "our DFT code", "energy_above_hull_meV_per_atom": 96, "magnetic_order": "antiferromagnetic"}, "notes_on_the_results": {"notes": ["Within 1.5 eV of the Fermi level the density of states, per eV and atom and averaged over about 0.1 eV, is highest (1.49) at +1.25 eV. Within 1.5 eV of the Fermi level it is lowest (0.69) at +0.15 eV."]}, "run_times": {"this_property": ["Our DFT code, r²SCAN single point with density of states (24 atoms, 105 k-points, 702-point k-mesh for the density of states, spin-polarised): 3.5 min on 16 vCPUs (AMD EPYC)."]}}